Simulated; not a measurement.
{"film": "amorphous Ga–Zn oxide (Ga:Zn = 1:5)", "defect": "one H in an oxygen vacancy", "method": "Plane-wave PAW DFT in VASP 6.6.1, with the potentials In_d, Ga_d_GW, Zn, O and H, at 450 eV, in a periodic amorphous cell of about 72 metal atoms, made self-consistent at the one k-point (¼, ¼, ¼). Each run begins with a rough one in PBEsol, which in a charged cell gives a BRMIX warning, as it starts from neutral atoms. Every run is a single point at a structure that r²SCAN relaxed in our DFT code, in a cell that a learned potential had quenched. A defect's structure is a minimum from a search about one site. It needn't be the lowest there, nor its charge the stable one. The cell has one defect for about 100 O, and a uniform background cancels any charge. Its O are matched to the perfect film's by the least movement, which also names any vacant site, and a distance from the defect is from the nearest of that site and its H. r²SCAN and LAK are meta-GGAs, and HSE06 is a screened hybrid. A quadrupole coupling, as NMR sees it, is C_Q = eQV_zz/h, where V_zz is the largest principal value in size of the electric field gradient at the nucleus, with the atoms at rest and no spin. η is that tensor's asymmetry, from 0 to 1, and near 1 the sign of C_Q means little. Q is 2.85783 for ²H, −25.58 for ¹⁷O, 772 for ¹¹⁵In, 107 for ⁷¹Ga and 122 for ⁶⁷Zn, in mb (Pyykkö, Mol. Phys. 116, 1328, 2018), the last good to 8%. The cores are frozen, so their polarisation is left out. The atoms described are any H, any hydroxyl's O, the nearest metal to any H on metal and, where electrons are trapped, the nearby metal or pair of metals whose spheres gain most s electrons in r²SCAN. Beside an H, those must also match the metals that hold the electrons in our DFT code. If that leaves no O or no metal, the most changed one is added, which is that within 4 Å whose 1s level the defect moves most, up or down. In, Ga and Zn count as bonded to O within 2.65, 2.35 and 2.5 Å, and to H within 2.45, 2.2 and 2.25, and H to O within 1.3.", "film's_making": "The film is modelled by 7 cubic, periodic and stoichiometric cells of 150 atoms, with no surface and no hydrogen of their own. A learned potential cooled each from a melt, at 30 K/ps from 1,900 to 700 K, at no pressure. Most compositions were cooled more slowly, but those like this one then tend to crystallise. 1 more of this film's cells was dropped for beginning to crystallise. r²SCAN relaxed the cells to zero pressure, though a cube keeps a shear stress of about 1 GPa, and aged them: it put a vacancy (neutral, and +2) or a proton at each O, or a hydride beside each metal atom, relaxed, undid that and relaxed again, and kept any form that was over 0.04 eV lower with no O–O or metal–metal bond. A wider search can still find lower ones. A sputtered or ALD film isn't made so, and its structure may differ.", "known_errors": "Against PySCF's r²SCAN with all electrons in 11 small molecules, the gradients at In, Ga and Zn were on average 10 to 12% too small with the usual potentials, and 2 to 4% with semicore ones, which free the next s and p shells. With either they were about 4% too small at O, and 3% too large at H. In four cells of amorphous InGaZnO₄, semicore potentials raised In's by 10%, Ga's by 9% and Zn's by 4%. No value here is corrected for that. In five defects' cells with the usual potentials, a cutoff of 600 eV or four k-points moved an element's in r²SCAN by under 1% on average. No larger cell was tried, and no second code has repeated a film.", "lab_check": "Against seven measured couplings of Zn, Ga and O in crystalline oxides and hydroxides, r²SCAN's median miss was 20%, which misses our bar of 15%, LAK's 20% and HSE06's 18%. r²SCAN's were 20 to 26% too small at three Ga, 43% at the one Zn, and up to 17% too large at three O. With semicore potentials, which we tried afterwards, its median miss was 18%. We found none at In or H, or in a film.", "series": "Quadrupole couplings: single H atoms in oxygen vacancies in amorphous Ga–Zn oxide (Ga:Zn = 1:5)", "cell": {"name": "cell 4, site 130", "atoms_with_no_defect": "Ga12 Zn60 O78", "side_Å": 12.46, "film's_density_g/cm³": 5.27}, "charge": "+1", "hydrogen_is": "H on metal", "metals_about_the_vacant_site_in_the_perfect_film": "GaZn3", "atoms_within_4_Å_of_the_defect_or_described_below,_by_their_numbers_in_this_cell,_xyz_in_Å": "the vacant site: 0.71 0.13 0.38; H 149: 0.00 0.00 0.00; Ga 6: -0.28 -1.19 1.04; Zn 18: 1.14 -0.26 -1.53; O 81: 1.31 -1.54 1.88; Zn 52: 3.03 -0.76 0.77; O 106: 3.00 0.39 -0.85; Zn 70: 0.31 2.78 0.98; O 131: 0.47 -1.89 -2.05; O 134: -1.48 2.47 0.37; O 119: -1.17 -2.70 0.48; O 114: -1.54 -0.99 2.39; O 100: 1.14 1.41 -2.45; O 82: 0.27 2.16 2.83; Ga 8: 2.44 2.20 -1.37; O 109: 2.00 3.09 0.15; O 74: 3.44 -0.17 2.54; Zn 17: -3.02 0.04 1.83; O 87: 2.89 -2.66 -0.06; Ga 11: 2.27 -1.30 3.53; Ga 0: -2.24 3.05 -1.19", "nuclei": [{"nucleus": "²H of atom 149", "is": "an H on metal", "neighbours_(and_how_many_O_each_metal_has)": "Ga at 1.60 Å (3 O), Zn at 1.93 Å (3 O); nearest O at 2.77 and 2.82 Å", "C_Q_MHz": {"r²SCAN": 0.068, "LAK": 0.071, "HSE06": 0.069}, "η": {"r²SCAN": 0.21, "LAK": 0.21, "HSE06": 0.22}}, {"nucleus": "¹⁷O of atom 106", "is": "the most changed O within 4 Å", "neighbours_(and_how_many_O_each_metal_has)": "Ga at 1.97 Å (4 O), Zn at 1.98 Å (3 O), Zn at 1.99 Å (4 O), Zn at 2.09 Å (3 O)", "from_the_defect_Å": 2.62, "in_the_perfect_film": "Ga at 1.89 Å (4 O), Zn at 1.90 Å (3 O), Zn at 1.96 Å (4 O), Zn at 2.46 Å (4 O)", "moved_from_there_Å": 0.27, "in_the_perfect_film_in_r²SCAN": {"C_Q_MHz": 4.0, "η": 0.43}, "C_Q_MHz": {"r²SCAN": 3.36, "LAK": 3.07, "HSE06": 3.51}, "η": {"r²SCAN": 0.5, "LAK": 0.55, "HSE06": 0.49}}, {"nucleus": "⁷¹Ga of atom 6", "is": "the nearest metal to an H on metal", "neighbours": "O at 1.83, 1.84 and 1.86 Å; H at 1.60 Å; nearest metal Zn at 2.89 Å", "from_the_defect_Å": 1.6, "in_the_perfect_film": "O at 1.83, 1.84, 1.85 and 1.86 Å; nearest metal Zn at 2.84 Å", "moved_from_there_Å": 0.25, "in_the_perfect_film_in_r²SCAN": {"C_Q_MHz": -16.8, "η": 0.68}, "C_Q_MHz": {"r²SCAN": 14.5, "LAK": 14.4, "HSE06": 14.8}, "η": {"r²SCAN": 0.83, "LAK": 0.84, "HSE06": 0.85}}], "other_atoms_within_4_Å": {"columns": "the atom (and its neighbours), its distance from the defect in Å, C_Q in MHz in the perfect film in r²SCAN, the same here in r²SCAN, LAK and HSE06, and η here in r²SCAN", "rows": ["Zn 18 (3 O and 1 H, was 4 O) 1.93 47.1 -38.1 -38.2 -40.1 0.49", "O 81 (Ga2Zn2, was Ga2Zn) 2.33 -4.66 -3.75 -3.56 -3.94 0.51", "Zn 52 (4 O) 2.52 -20.6 28.8 29.5 29.2 0.76", "Zn 70 (3 O, was 4 O) 2.74 12.5 43.9 44.8 44.6 0.33", "O 131 (Zn3) 2.82 3.21 3.66 3.41 3.76 0.30", "O 134 (GaZn2) 2.91 4.09 4.03 3.75 4.13 0.56", "O 119 (Ga2Zn) 2.98 5.03 4.95 4.54 5.19 0.52", "O 114 (GaZn3) 3.01 3.90 3.83 3.66 3.94 0.22", "O 100 (Ga2Zn) 3.05 4.83 4.71 4.38 4.85 0.64", "O 82 (Zn4) 3.22 -1.54 -2.53 -2.34 -2.63 0.71", "Ga 8 (4 O) 3.22 18.2 25.8 25.8 26.9 0.32", "O 109 (GaZn2) 3.24 5.66 5.90 5.43 6.09 0.10", "O 74 (GaZn2) 3.50 4.31 3.91 3.60 4.04 0.28", "Zn 17 (3 O) 3.53 57.6 58.3 59.3 58.8 0.11", "O 87 (Zn4) 3.57 -1.56 2.27 2.19 2.33 0.24", "Ga 11 (5 O, was 4 O) 3.79 9.6 8.2 8.3 8.5 0.93", "Ga 0 (4 O) 3.97 -19.6 -15.6 -15.5 -16.4 0.24"]}, "run_times": ["r²SCAN ground state, with core levels and field gradients, in VASP, 2 runs (150 atoms): 405 to 489 s each on 16 vCPUs (AMD EPYC, Intel Xeon).", "LAK ground state, with core levels and field gradients, in VASP (150 atoms): 564 s on 16 vCPUs (AMD EPYC).", "HSE06 ground state, with core levels and field gradients, in VASP (150 atoms): 2,243 s on 16 vCPUs (Intel Xeon)."]}